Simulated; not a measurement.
{"formula": "Ba2B10O17", "space_group": "P-1", "property": "band gap", "method": {"name": "HSE06, without phonons or spin–orbit coupling, but for the values that name the coupling", "program": "dft"}, "notes": ["Coordinates of k are in the reciprocal axes of the conventional cell."], "values": {"band_gap_eV": 7.63, "gap_type": "indirect", "valence_top_at": "zone-boundary point k = (0.5, 0, 0)", "conduction_bottom_at": "Γ", "least_direct_gap_eV": 7.72, "least_direct_gap_at": "Γ", "band_gap_with_spin_orbit_eV": 7.63}, "structure": {"cell": {"a": 6.733, "b": 9.926, "c": 10.116, "alpha": 76.09, "beta": 82.74, "gamma": 72.87}, "sites": [["Ba", "2i", 0.2279, 0.4776, 0.2096], ["Ba", "2i", 0.2477, 0.022, 0.278], ["B", "2i", 0.0143, 0.7686, 0.4741], ["B", "2i", 0.1356, 0.2497, 0.9799], ["B", "2i", 0.2164, 0.707, 0.8839], ["B", "2i", 0.2365, 0.5045, 0.5308], ["B", "2i", 0.2469, 0.1071, 0.6979], ["B", "2i", 0.2728, 0.7992, 0.6299], ["B", "2i", 0.2698, 0.9905, 0.9532], ["B", "2i", 0.3008, 0.3894, 0.7828], ["B", "2i", 0.3577, 0.2436, 0.4765], ["B", "2i", 0.4961, 0.271, 0.9892], ["O", "2i", 0.0508, 0.1337, 0.6603], ["O", "2i", 0.0707, 0.6655, 0.9774], ["O", "2i", 0.1211, 0.6242, 0.4482], ["O", "2i", 0.1343, 0.0976, 0.0087], ["O", "2i", 0.1603, 0.3118, 0.8327], ["O", "2i", 0.1565, 0.7768, 0.7538], ["O", "2i", 0.1675, 0.8293, 0.5153], ["O", "2i", 0.1667, 0.2312, 0.4301], ["O", "2i", 0.2491, 0.498, 0.6674], ["O", "2i", 0.2948, 0.2629, 0.0552], ["O", "2i", 0.3216, 0.0087, 0.8155], ["O", "2i", 0.3462, 0.3952, 0.4693], ["O", "2i", 0.3643, 0.866, 0.0396], ["O", "2i", 0.3975, 0.1577, 0.6145], ["O", "2i", 0.4157, 0.6703, 0.9194], ["O", "2i", 0.4689, 0.374, 0.8519], ["O", "2i", 0.4742, 0.8022, 0.6257]], "relaxed_in": "r²SCAN", "starting_structure": "a calculated one from the Alexandria database"}, "ground_state": {"method": "r²SCAN", "program": "dft", "energy_above_hull_meV_per_atom": 0, "band_gap_eV": 6.47, "magnetic_order": "none"}, "notes_on_the_results": {"notes": ["Spin–orbit coupling doesn't change the gap in r²SCAN on this structure, and so is taken not to change HSE06's."], "on_the_method": {"known_error": "In our tests on 19 crystals other than halides to which it gave over 6 eV, HSE06 missed the measured gap, mostly an edge of absorption, by 0.65 eV on average, and was usually too narrow."}}, "run_times": {"this_property": ["HSE06 single point with band energies (58 atoms, 12 k-points, bands at 7 k-points): 43 s on 32 vCPUs (AMD EPYC).", "r²SCAN+SOC single point with band energies (58 atoms, 18 k-points, with a search for the band edges over many further k-points): 49 s on 16 vCPUs (AMD EPYC).", "Together these used 36 vCPU-minutes.", "Of these, the runs added for a study of the band edges with spin–orbit coupling (methods run: r²SCAN+SOC) used 13 vCPU-minutes.", "A calculation may also rest on runs that weren't added for it."]}}